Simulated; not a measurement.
{"formula": "YVF6", "space_group": "Fm-3m", "property": "magnetocrystalline anisotropy and orbital moments", "method": {"name": "r²SCAN with spin–orbit coupling, by second variation with a local stand-in for r²SCAN's exchange–correlation kernel in the spins' response", "program": "dft", "known_error": "On insulators with first-row d³ or high-spin d⁵ ions in our tests, it missed the measured anisotropy by up to 0.35 meV per magnetic atom."}, "notes": ["These values belong to the calculated collinear order, which may well not be the real one, and another order would have others.", "The finest k-mesh has 2,744 points, with 85 empty bands and a smearing of 0.1 eV.", "By its cubic symmetry the crystal has no anisotropy of second order.", "The remaining notes are on the crystal's structure and ground state.", "In our tests on five chlorides and bromides, the gap in r²SCAN with a U was up to 1.5 eV too narrow. We have tested no fluoride, whose gap may be several eV too narrow.", "r²SCAN+U can choose the wrong magnetic order, or give one to a crystal that really has none."], "caution": "Some of these results are doubtful; see the notes after them.", "values": {"anisotropy_constant_MJ_per_m3": null}, "structure": {"cell": {"a": 8.222}, "sites": [["Y", "4a", 0, 0, 0], ["V", "4b", 0.5, 0.5, 0.5], ["F", "24e", 0.2641, 0, 0]], "relaxed_in": "r²SCAN+U (U = 1 eV on V)", "starting_structure": "a calculated one from the Open Quantum Materials Database"}, "ground_state": {"method": "r²SCAN+U", "program": "dft", "energy_above_hull_meV_per_atom": 53, "magnetic_order": "ferromagnetic", "kind_of_order_is_decided_in_this_method": false}, "notes_on_the_results": {"notes": ["The cell in which it was calculated lacks the crystal's cubic symmetry, so the constant below is only that cell's error, and isn't given as a value.", "None of the figures below is given as a value, since r²SCAN loses the gap that the crystal has in its ground state.", "Spin–orbit coupling is added to the collinear state by second variation. In r²SCAN the spin moments within atomic spheres are V 1.55 μB. This calculation leaves out the U, so its moments and gap differ from the ground state's. The net spin moment gives μ₀M = 0.17 T.", "The spins come out lying in the plane at right angles to [1 −1 1]. Along [1 −1 1] they cost 0.0139 meV per magnetic atom more, so K = −0.0160 MJ/m³, to within about 0.0057 from the k-points and their smearing. The order has less symmetry than the crystal, and these directions are for one of its domains.", "Orbital moments within atomic spheres, in second variation, with the spins along [1 −1 1] and then along [110], and positive where parallel to the atom's spin: V −0.127 and −0.129 μB.", "The remaining notes are on the crystal's structure and ground state.", "The magnetic order is undecided, since the lowest states are too close to rank with confidence.", "The gap depends on the order: in r²SCAN+U and on the same k-points, another state, with opposed spins and no net moment, has a gap that is 0.12 eV wider."]}, "run_times": {"this_property": ["r²SCAN single point with force-theorem magnetic anisotropy, 2 runs (8 atoms, spin-polarised): 21 s (4×4×4 k-mesh) and 38 s (7×7×7 k-mesh) on 4 vCPUs (AMD EPYC).", "r²SCAN single point with force-theorem magnetic anisotropy (8 atoms, 7×7×7 k-mesh, 14×14×14 k-mesh for the non-self-consistent bands, spin-polarised): 50 s on 16 vCPUs (AMD EPYC).", "pymatgen, Ewald sums of magnetic dipoles: 1 s on 4 vCPUs (Intel Xeon).", "Together these used 17 vCPU-minutes."]}}